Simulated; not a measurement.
{"formula": "FeNbF6", "space_group": "P-1", "property": "magnetic ordering temperature, exchange couplings and magnons", "method": {"name": "r²SCAN+U (U = 2.5 eV on Fe) fit to collinear orders' energies, with a classical Monte Carlo", "program": "The DFT code and UppASD 6.0.2", "known_error": "On oxides and fluorides with a U it was mostly too low, and came within a quarter of the measured ordering temperature for 7 of 9 in our first test but only 1 of 11 in a second, where it gave 0.1 to 2 times the measured one, and it was far too high for a ferromagnetic iodide."}, "notes": ["The couplings are from the energies of collinear orders, with the relaxed crystal held. 15 runs were made, in cells of up to 32 atoms. The k-meshes have 48 to 180 points.", "In a ferrimagnet the Curie–Weiss temperature describes only the susceptibility far above the transition, and says little about the transition itself.", "The Curie–Weiss temperature is much rougher than an ordering temperature, and can have the wrong sign where couplings compete.", "A coupling's neighbours are the number of such pairs that an atom of its first site has, on average.", "With a U the couplings and magnons may still be too strong. Classical spins order too low, which can hide that in the temperature.", "The remaining notes are on the crystal's structure and ground state.", "r²SCAN+U can choose the wrong magnetic order, or give one to a crystal that really has none."], "caution": "The crystal's structure or ground state is in some doubt; see the notes after the results.", "structure": {"cell": {"a": 5.17, "b": 5.207, "c": 5.779, "alpha": 90.35, "beta": 119.18, "gamma": 118}, "sites": [["Fe", "1a", 0, 0, 0], ["Nb", "1g", 0, 0.5, 0.5], ["F", "2i", 0.1161, 0.2617, 0.7499], ["F", "2i", 0.1182, 0.3741, 0.2621], ["F", "2i", 0.5049, 0.1299, 0.2516]], "relaxed_in": "r²SCAN+U (U = 2.5 eV on Fe)", "starting_structure": "a measured one from the Crystallography Open Database"}, "values": {"curie_temperature_K": 52, "mean_field_temperature_K": 80, "curie_weiss_temperature_K": -41, "model_keeps_the_order": true, "magnon_bandwidth_meV": 43, "spin_wave_stiffness_meV_Å2": 56, "exchange_stiffness_pJ_per_m": 0.58, "mean_spins_with_what_they_induce_μB": {"Fe": 4.0, "Nb": 1.0}, "chief_couplings": [{"pair": "Fe–Nb", "distance_Å": 3.82, "neighbours": 2, "spins": "opposed", "J_meV": -6.3}, {"pair": "Fe–Nb", "distance_Å": 3.88, "neighbours": 2, "spins": "opposed", "J_meV": -1.91}, {"pair": "Fe–Nb", "distance_Å": 3.9, "neighbours": 2, "spins": "opposed", "J_meV": -2.34}, {"pair": "Fe–Fe", "distance_Å": 5.17, "neighbours": 2, "spins": "parallel", "J_meV": 0.09}, {"pair": "Fe–Fe", "distance_Å": 5.21, "neighbours": 2, "spins": "parallel", "J_meV": -0.49}, {"pair": "Nb–Nb", "distance_Å": 5.17, "neighbours": 2, "spins": "parallel", "J_meV": -0.15}, {"pair": "Nb–Nb", "distance_Å": 5.21, "neighbours": 2, "spins": "parallel", "J_meV": 0.1}]}, "ground_state": {"method": "r²SCAN+U", "program": "dft", "energy_above_hull_meV_per_atom": 2, "magnetic_order": "ferrimagnetic"}, "notes_on_the_results": {"notes": ["They are fitted to E = −Σ J e·e over pairs of unit vectors, so a positive J favours parallel spins. There are 7 couplings, out to 5.2 Å, which take in those of longer bonds. The fit misses the energies by 0.03 meV per spin, where those energies span 21 meV per spin.", "All of one atom's couplings add up to: Fe +20.3, Nb +21.0 meV. In such a sum each counts as positive where it favours this order. In the model, parallel spins lie 21 meV per spin above this order, with the structure held.", "In the model this order is stable against every small turn, so no spiral, canting or other order lies lower.", "The magnons are from linear spin-wave theory without anisotropy. Their stiffness is the geometric mean of three principal values that run from 29 to 120 meV Å².", "With the same couplings, quantum spins that all had one S would have mean-field and Curie–Weiss temperatures (S + 1)/S times as large as these classical ones. But the model's moments differ in size, and if the real spins do too, no such factor holds.", "The remaining notes are on the crystal's structure and ground state.", "The crystal has moments on Nb, which has no U, and in our tests on such compounds the gap in r²SCAN+U was typically a third of HSE06's."]}, "run_times": {"this_property": ["r²SCAN+U single point, 15 runs (spin-polarised): from 8 s (8 atoms, 180 k-points) to 72 s (16 atoms, 80 k-points) on 16 vCPUs, summing to 9.0 min.", "UppASD, classical Heisenberg Monte Carlo temperature scan with the model's ground state and spin waves (2 spins and 10 couplings per cell, supercells of some thousands of spins): 16 s on 16 vCPUs (AMD EPYC).", "Together these used 2.5 vCPU-hours."]}}